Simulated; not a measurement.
{"formula": "CaGe2O5", "space_group": "C2/c", "property": "point defect", "of": {"defect": "Ge vacancy", "site": ["Ge", "4e", 0, 0.685, 0.25]}, "method": {"name": "r²SCAN supercell at one k-point, searched from several starting structures in PBEsol, corrected for its size, and set against HSE06's band edges", "program": "VASP 6.6.1, with our DFT code for the band edges and the permittivity, our DFT code for the search for higher spins, and pydefect 0.10.1 for the correction"}, "notes": ["At a charge of −2 or above, the vacancy's holes can bond the anions around it in many ways. So further starting structures brought those anions together, or moved one towards the empty site. The most promising new structures, if any, were also relaxed in r²SCAN, and count where it finds them clearly lower. A still lower one isn't ruled out.", "The remaining notes are on the crystal's structure and ground state.", "A measured crystal that otherwise matches it is reported with a distortion to a lower symmetry, which the calculated one lacks.", "The gap in r²SCAN is typically 20 to 30% too narrow, by our tests."], "caution": "Some of these results are doubtful; see the notes after them.", "structure": {"cell": {"a": 6.558, "b": 8.786, "c": 6.887, "beta": 113.21}, "sites": [["Ca", "4e", 0, 0.3291, 0.25], ["Ge", "4a", 0, 0, 0], ["Ge", "4e", 0, 0.685, 0.25], ["O", "4e", 0, 0.0689, 0.25], ["O", "8f", 0.1055, 0.202, 0.6017], ["O", "8f", 0.1934, 0.44, 0.9267]], "relaxed_in": "r²SCAN", "starting_structure": "a calculated one from the Materials Project"}, "values": {"host_band_gap_eV": 4.63, "stable_charges": null, "transition_levels": [{"charges": "+4/+3", "above_valence_band_eV": null, "below_conduction_band_eV": null}, {"charges": "+3/+2", "above_valence_band_eV": 0.49, "below_conduction_band_eV": 4.14}, {"charges": "+2/+1", "above_valence_band_eV": 1.5, "below_conduction_band_eV": 3.13}, {"charges": "+1/0", "above_valence_band_eV": 2.0, "below_conduction_band_eV": 2.63}, {"charges": "0/-2", "above_valence_band_eV": 2.38, "below_conduction_band_eV": 2.25}, {"charges": "-2/-3", "above_valence_band_eV": 2.83, "below_conduction_band_eV": 1.8}, {"charges": "-3/-4", "above_valence_band_eV": 3.27, "below_conduction_band_eV": 1.35}], "formation_energy_with_fermi_level_at_valence_band_top_eV": {"+4": null, "+3": 1.69, "+2": 2.17, "+1": 3.68, "0": 5.67, "-1": 8.12, "-2": 10.43, "-3": 13.26, "-4": 16.54}, "formation_energy_with_fermi_level_in_mid_gap_eV": 5.67, "growth_for_these_energies": {"favours_the_defect": "most", "chemical_potentials_from_elements_at_0_K_eV": {"Ge": -3.39}, "in_equilibrium_with": ["O₂ gas at 1000 K and 1 bar", "solid CaGeO₃ from the Materials Project"]}, "opposite_growth": {"chemical_potentials_from_elements_at_0_K_eV": {"Ge": 0.0}, "in_equilibrium_with": ["elemental Ge"], "adds_to_formation_energy_eV": 3.39}, "unpaired_electrons": {"+4": 4, "+3": 1, "+2": 0, "+1": 1, "0": 0, "-2": 0, "-3": 1, "-4": 0}, "capture_of_a_carrier": {"charge_before": 1, "captures": "electron", "zero_phonon_line_eV": 2.63, "relaxation_energy_eV": 1.48, "mean_phonon_energy_meV": 53, "huang_rhys_factor": 28.0, "classical_barrier_to_nonradiative_capture_eV": 0.22, "emission_peak_if_radiative_eV": 1.14, "emission_width_at_300_K_eV": 0.75}}, "ground_state": {"method": "r²SCAN", "program": "our DFT code", "energy_above_hull_meV_per_atom": 0, "magnetic_order": "none"}, "notes_on_the_results": {"notes": ["Charges from +4 to −4 were calculated, in a supercell of 80 atoms whose images lie 9.8 Å apart. There, at one mean-value k-point, away from Γ, VASP relaxed 70 defect structures with PBEsol, and then, with r²SCAN, the best at each charge that the defect held. A relaxation stops, often at its first step in the second functional, once it is predicted to gain under 4 meV more in the first or 8 meV in the second, and that gain is counted. One that runs out of steps may have up to 50 meV left. The size correction (after Kumagai and Oba) uses a static permittivity of 10.7 to 12.2 by axis. Of two sites it is on the one that is lowest at a charge of −4, by 1.17 eV in PBEsol. Its other charges were started only there, and on another site its levels may differ.", "Aligned by the mean electrostatic potential, HSE06's valence-band top lies 0.84 eV below r²SCAN's, and its conduction-band bottom 0.33 eV above r²SCAN's, whose gap is 3.46 eV with the supercell's settings. Unless it is said below, a deep level stays put while those edges move, so its depth changes by that edge's shift.", "The level (0/−2) takes more than one electron at once, but there the charge −1 lies 0.07 eV higher, so near that a negative U isn't shown.", "At a charge of −4, its 4 nearest O (at first 1.75 Å away) move about 0.1 Å outwards. At a charge of −3, with one unpaired electron and 90% of the atoms' spin on two O, its 4 nearest O (at first 1.75 Å away) move by up to 0.2 Å outwards and 0.1 Å inwards. At a charge of −2, its 4 nearest O (at first 1.75 Å away) move by up to 0.2 Å outwards and 0.4 Å inwards, and two O have formed a bond of 1.47 Å. At a charge of 0, one O atom nearby moves 1.7 Å, into the empty site, and then has 2 O at 1.45 Å. At a charge of +1, with one unpaired electron and 68% of the atoms' spin on one O, one O atom nearby moves 1.7 Å, into the empty site, and then has 2 O at 1.45 Å.", "Where a closed shell's last filled and first empty orbitals lay close in energy and were at least partly localised, our DFT code relaxed it in r²SCAN both without spin and as a triplet. For the charge of +4, where they lay 0.05 eV apart, the triplet was then relaxed in VASP too, and there it lies 0.39 eV lower than the closed shell, and so takes its place. The same test on that triplet gave a quintet, which was then relaxed in VASP too, and there it lies 0.40 eV lower than the triplet, and so takes its place. No state with opposed spins and no net moment was sought.", "At a charge of +1 the defect can capture an electron from the conduction-band bottom, which frees 2.63 eV. The atoms then move, by 3.3 amu^½ Å in mass-weighted distance, and give 1.48 eV to phonons, so the emission peaks at 1.14 eV. Of that relaxation, 0.36 eV is the correction for the cell's size, mostly for the ions' polarisation beyond it. The motion and its forces are only those within the cell. By the forces that set off that motion, the phonons' mean energy is 53 meV, and so the Huang–Rhys factor is 28. That makes the band 0.66 eV wide at half its height in the cold, and 0.75 eV at 300 K. The two states' parabolas cross 0.22 eV up, which is the classical barrier to capture without light. Any error in HSE06's gap passes into these energies. Stiff modes rule the phonons' mean energy, so the Huang–Rhys factor is a lower bound. In our tests in GaN, this method's emission peaks were 0.15 to 0.9 eV too low.", "This method gives each carrier all of its band edge's move from r²SCAN to HSE06, or none of it, though a carrier may really take a part. Carriers that several atoms near the defect share are given none, which may leave the calculated state too low at a charge of +4, +3 and −1. So the energy at a charge of +4 turns on that, and isn't settled. That leaves the list of stable charges and the level (+4/+3) unsettled.", "With the Fermi level at the conduction-band bottom, Ca on Ge's site and a distant vacancy of Ca together seem to cost less, so there this vacancy may turn into such a pair.", "These numbers aren't settled, and are only for information. The charges that came out stable are +4, +3, +2, +1, 0, −2, −3 and −4. With the Fermi level at the valence-band top, the formation energy came out at 1.21 eV at a charge of +4. Counted from the valence-band top, the runs put the level (+4/+3) at 0.47 eV.", "O₂ is taken as no richer than at 1000 K and 1 bar, and all else is at 0 K. With the Fermi level less than 0.49 eV below the conduction-band bottom its energy is below zero, so it would form until it had pushed the Fermi level back.", "The size correction reaches 3.4 eV, so the energy at a charge of +4, −3 and −4 is less sure. The level (+3/+2) lies inside r²SCAN's own valence band, and would leave the gap if it moved with that edge to HSE06's. By this method, the last hole at a charge of +4 and +3 is bound hardly more deeply, if at all, than one that traps itself in the perfect crystal, which gains 0.87 eV with its self-interaction avoided. So it may belong or pass to the host, and those charges may not be stable. Its structure at a charge of +4, +3 and +2 isn't described here, and may differ by bonds that are broken or made. Only the nearest neighbours are listed, so longer bonds may be left out. HSE06 often makes so wide a gap too narrow, by a few tenths of an eV or, in the widest, by over 2 eV, so levels may lie further from one edge or both than is given, and one just inside the true gap may be missed. The edges' error also passes into the formation energies of charged states, and of those with a shallow or localised carrier.", "Another form of this crystal is 2 meV per atom lower, so this one may be unstable to a distortion that this supercell can't hold."], "on_the_method": {"known_error": "This sort of defect wasn't checked systematically, but donors' levels deeper than 0.1 eV were 0.4 eV from measured ones on average, and anion vacancies' 0.6 eV; formation energies were 0.5 eV off for Schottky and Frenkel pairs, nearly all in halides, and a like calculation of neutral oxygen vacancies was 0.8 eV off."}}, "run_times": {"this_property": ["Our DFT code, r²SCAN single point (16 atoms, 48 k-points): 11 s on 4 vCPUs (Intel Xeon).", "Our DFT code, HSE06 single point with band energies (16 atoms, 30 k-points, bands at 1 k-point): 35 s on 16 vCPUs (Intel Xeon).", "Our DFT code, r²SCAN single point with band energies (16 atoms, 135 k-points, bands at 4 k-points): 22 s on 4 vCPUs (Intel Xeon).", "Our DFT code, r²SCAN DFPT Γ-point phonons, permittivity and Born charges with their ground state (16 atoms, 48 k-points, further k-points of its own for the field's response): 35 s on 16 vCPUs (AMD EPYC).", "pydefect, finite-size charge corrections, 74 runs: 1 to 4 s each on 4 vCPUs, summing to 3.0 min.", "Our DFT code, r²SCAN relaxation of a supercell's atoms, to compare its spins, 4 runs (79 atoms, 1 k-point): from 2.0 min (5 steps) to 44 min (spin-polarised, 31 steps) on 4 vCPUs (Intel Xeon), summing to 68 min.", "Its runs, timed or not, include those on the perfect crystal, and any on an element, but not those behind its hull of competing phases."]}}